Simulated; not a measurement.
{"formula": "MnFe3", "space_group": "Pm-3n", "property": "orbital make-up of the electronic states", "method": {"name": "r²SCAN, with Löwdin's projections of the states", "program": "our DFT code", "known_error": "In our tests on 61 crystals, our DFT code and VASP agreed within 0.05 eV on a centre and 1 point on a share nine times in ten, but another choice of orbitals often changes a share by 10 to 60% of itself, and typically moves a centre by 0.1 eV, or by 0.3 for an early metal's d and 0.7 for a metal's p."}, "notes": ["Our DFT code projects the states on free atoms' orbitals, made orthogonal by Löwdin's method, and our own script averages over energy, so counts and shares are approximate.", "A shell's centre is the mean energy of the middle 80% of its filled states, over all its element's atoms, and its marks are the means around their 10% and 90% points. Its count includes its share of the bonds, so a formally empty shell has one too.", "Energies are from the Fermi level, and states are counted down to −12 eV. A shell may have gaps between its marks, so its centre is a mean and needn't be a level. Weight in a distant band can pull a mark far out, and the centre too.", "Densities of states are of both spins, and are converged to about 5%, except beside narrow peaks and in dips. Those at the Fermi level are averaged over about 0.1 eV, so beside a steep edge they take in its tail.", "The rest of the states lies in shells that aren't named, such as most elements' outer s, or in no orbital, as between the atoms. Most metals' empty p shells aren't projected on, so their neighbours' counts and shares take in part of that weight.", "The remaining notes are on the crystal's structure and ground state.", "r²SCAN puts the magnetic metals Cr, Fe and Co too low in energy beside many of their compounds, so one that has been made can seem unstable, most of all where that element is among its competing phases.", "r²SCAN can give a metal moments that are too large, or that the real one lacks, and can choose the wrong order."], "caution": "The crystal's structure or ground state is in some doubt; see the notes after the results.", "values": {"filled_shells": {"Mn 3d": {"electrons_per_atom": 5.7, "centre_eV": -3.37, "lower_mark_eV": -4.7, "upper_mark_eV": -0.9}, "Fe 3d": {"electrons_per_atom": 6.7, "centre_eV": -2.94, "lower_mark_eV": -4.8, "upper_mark_eV": -1.1}}, "states_at_the_fermi_level_per_eV_per_atom": 0.35, "mean_states_per_eV_per_atom_in_ranges_from_the_fermi_level": {"−1.5 to 0 eV": 0.83, "−0.3 to 0 eV": 0.73, "0 to 0.3 eV": 0.4, "0 to 1.5 eV": 1.23}, "shares_at_the_fermi_level_percent": {"Fe 3d": 66, "Mn 3d": 21, "the rest": 13}, "states_at_the_fermi_level_per_eV_per_atom_of_its_element": {"Mn 3d": 0.3, "Fe 3d": 0.31}}, "structure": {"cell": {"a": 4.605}, "sites": [["Mn", "2a", 0, 0, 0], ["Fe", "6c", 0.25, 0, 0.5]], "relaxed_in": "r²SCAN", "starting_structure": "a calculated one from the Alexandria database"}, "ground_state": {"method": "r²SCAN", "program": "our DFT code", "energy_above_hull_meV_per_atom": 123, "magnetic_order": "ferrimagnetic"}, "notes_on_the_results": {"notes": ["Within 1.5 eV of the Fermi level the density of states, per eV and atom and averaged over about 0.1 eV, is highest (2.61) at +1.25 eV. It stays above half of that from +0.93 to +1.43 eV. Within 1.5 eV of the Fermi level it is lowest (0.33) at +0.05 eV.", "The remaining notes are on the crystal's structure and ground state.", "Another structure of this formula, one from the Materials Project in space group P4/mmm, lies 43 meV per atom below the crystal."]}, "run_times": {"this_property": ["Our DFT code, r²SCAN single point with density of states (8 atoms, 8×8×8 k-mesh, 14×14×14 k-mesh for the density of states, spin-polarised): 1.7 min on 4 vCPUs (Intel Xeon)."]}}